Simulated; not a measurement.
{"formula": "AgZn2GaSe4", "space_group": "I-42m", "property": "Seebeck coefficient against doping and temperature", "of": {"carriers": "holes"}, "method": {"name": "Boltzmann equation at a constant relaxation time, on r²SCAN's bands with spin–orbit coupling", "program": "The DFT code and BoltzTraP2 26.3.1"}, "notes": ["BoltzTraP2 interpolated the bands from 123 k-points that symmetry leaves distinct, and misses further points near the edges by about 1 meV.", "Each mass is that of one parabolic band with as many holes and the same conductivity or Seebeck coefficient.", "The values without an axis are for grains of all orientations side by side.", "While one sign of carrier conducts, the coefficient depends on how the relaxation time changes with energy, and not on its length. The second set of values has scattering in proportion to the density of states, which in doped crystals missed measurements by more, nearly always falling short, and sometimes had the wrong sign.", "Doping only moves the Fermi level in the static crystal's bands, which is crude at 10²¹ per cm³. Phonon drag and polarons are left out, and whether the crystal can be so doped or so heated isn't calculated.", "The remaining notes are on the crystal's structure and ground state.", "r²SCAN puts Cu's and Ag's filled d levels too high, so such a compound's gap is typically 0.6 to 1.1 eV too narrow, and can close."], "caution": "Some of these results are doubtful; see the notes after them.", "structure": {"cell": {"a": 5.823, "c": 11.212}, "sites": [["Ag", "2a", 0, 0, 0], ["Zn", "4d", 0, 0.5, 0.25], ["Ga", "2b", 0, 0, 0.5], ["Se", "8i", 0.2346, 0.2346, 0.3707]], "relaxed_in": "r²SCAN", "starting_structure": "a calculated one from the Materials Project"}, "values": {"net_doping_per_cm3": [1e+18, 1e+19, 1e+20, 1e+21], "seebeck_coefficient_microvolt_per_K": {"300 K": [509, 318, 155, 62], "600 K": [641, 444, 257, 117], "900 K": [713, 519, 326, 158]}, "seebeck_coefficient_with_scattering_by_density_of_states_microvolt_per_K": {"300 K": [397, 212, 81, 11], "600 K": [531, 336, 158, 34], "900 K": [456, 410, 221, 68]}, "seebeck_coefficient_by_axis_microvolt_per_K": {"a": {"300 K": [518, 324, 155, 62], "600 K": [642, 445, 257, 117], "900 K": [713, 520, 326, 159]}, "c": {"300 K": [494, 305, 155, 62], "600 K": [639, 443, 258, 116], "900 K": [711, 517, 324, 154]}}, "conductivity_over_relaxation_time_1e18_per_ohm_m_s": {"300 K": [0.035, 0.35, 3.2, 25], "600 K": [0.029, 0.29, 2.8, 23], "900 K": [0.024, 0.24, 2.3, 20]}, "conductivity_over_relaxation_time_by_axis_1e18_per_ohm_m_s": {"a": {"300 K": [0.034, 0.33, 3.2, 24], "600 K": [0.029, 0.29, 2.8, 22], "900 K": [0.024, 0.23, 2.3, 19]}, "c": {"300 K": [0.039, 0.37, 3.2, 26], "600 K": [0.03, 0.3, 2.9, 23], "900 K": [0.025, 0.25, 2.4, 20]}}, "undoped_seebeck_coefficient_microvolt_per_K": {"900 K": -519}, "undoped_seebeck_coefficient_with_scattering_by_density_of_states_microvolt_per_K": {"900 K": -648}, "undoped_seebeck_coefficient_by_axis_microvolt_per_K": {"a": {"900 K": -520}, "c": {"900 K": -517}}, "undoped_conductivity_over_relaxation_time_1e18_per_ohm_m_s": {"900 K": 0.0037}, "undoped_conductivity_over_relaxation_time_by_axis_1e18_per_ohm_m_s": {"a": {"900 K": 0.0037}, "c": {"900 K": 0.0038}}, "undoped_carriers_of_each_sign_per_cm3": {"900 K": 1.7e+16}, "fermi_level_below_the_valence_band_top_eV": {"300 K": [-0.08, -0.02, 0.06, 0.22], "600 K": [-0.23, -0.11, 0.02, 0.2], "900 K": [-0.43, -0.25, -0.06, 0.16]}, "conductivity_mass_in_electron_masses": {"300 K": [0.8, 0.82, 0.88, 1.1], "600 K": [0.97, 0.97, 1.0, 1.2], "900 K": [1.2, 1.2, 1.2, 1.4]}, "seebeck_mass_in_electron_masses": {"300 K": [1.1, 1.2, 1.4, 2.1], "600 K": [1.6, 1.6, 1.7, 2.2], "900 K": [1.9, 1.9, 1.9, 2.2]}, "highest_power_factor_over_relaxation_time_1e10_W_per_m_K2_s": {"300 K": 9.5, "600 K": 31, "900 K": 49}, "doping_at_that_power_factor_per_cm3": {"300 K": 1e+21, "600 K": 1e+21, "900 K": 1e+21}, "seebeck_coefficient_at_that_power_factor_microvolt_per_K": {"300 K": 62, "600 K": 117, "900 K": 158}, "with_a_coefficient_of_at_least_100_microvolt_per_K": {"highest_power_factor_over_relaxation_time_1e10_W_per_m_K2_s": {"300 K": 8.7}, "doping_at_that_power_factor_per_cm3": {"300 K": 3e+20}, "seebeck_coefficient_at_that_power_factor_microvolt_per_K": {"300 K": 100}}, "gap_of_these_bands_eV": 1.2}, "ground_state": {"method": "r²SCAN", "program": "dft", "energy_above_hull_meV_per_atom": 9, "magnetic_order": "none"}, "notes_on_the_results": {"notes": ["The bands have a gap of 1.20 eV, against a gap of 1.27 eV without spin–orbit coupling.", "Within 0.3 eV of their top, the valence bands have maxima at Γ (one valley), at Γ (one valley, 0.04 eV lower) and at Γ (one valley, 0.29 eV lower).", "At 900 K and light doping, the undoped crystal's own electrons and holes shrink the second set's values, which then hang on the gap.", "The undoped values hang on the gap, and the coefficient above all on the assumption that electrons and holes have the same relaxation time. At 900 K they hold only for a perfect crystal, since a real one's defects can outnumber so few carriers. At 300 and 600 K the gap is too wide for the sums to give them.", "The highest power factor is sought among the dopings of 10¹⁷ to 10²¹ per cm³ that give the coefficient the carriers' own sign, and leave the Fermi level within 0.5 eV of the gap. At 300, 600 and 900 K it is still rising at one of those limits. At 300 K its coefficient is under 100 μV/K in size, so the carriers' own conduction of heat would leave a poor thermoelectric.", "The remaining notes are on the crystal's structure and ground state.", "Learned potentials relaxed some other structures of this formula and put them higher, and DFT didn't calculate them, so one may still be lower."], "on_the_method": {"known_error": "In our only tests with gaps over 1 eV in r²SCAN, on three oxides and TiCoSb, whose gaps reach 2.2 eV, it fell short of all 14 measured coefficients, typically by a third."}}, "run_times": {"this_property": ["r²SCAN+SOC single point with band energies, 4 runs (8 atoms, 75 k-points): from 12 s (bands at 16 k-points) to 24 s (bands at 58 k-points) on 16 vCPUs (AMD EPYC), summing to 72 s.", "BoltzTraP2, band interpolation and Boltzmann transport (8 atoms, 10 bands, 123 irreducible k-points): 9 s on 4 vCPUs (AMD EPYC).", "BoltzTraP2, band interpolation and search for valleys (8 atoms, 10 bands, 123 irreducible k-points): 9 s on 4 vCPUs (AMD EPYC).", "Together these used 20 vCPU-minutes."]}}